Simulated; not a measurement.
{"formula": "C18H14Cl2N2Pt", "space_group": "C2/c", "property": "relaxed structure and formation energy", "method": {"name": "r²SCAN+rVV10", "program": "dft", "known_error": "On molecular and organic crystals with hydrogen in our tests, none with a Hubbard U, it put 14 formation energies 0.1 eV per atom below their measured enthalpies, and made volumes 5% too small, on average. Its competing phases and elements may have used any of our builds. Put on one zero, their energies agreed within 0.13 meV per atom in nine of ten, but about one magnetic run in fifty ended in another state."}, "notes": ["The values with spin–orbit coupling rest on a further run, with no atom moved. All the others leave it out.", "The hull is built from a list of measured and predicted phases of these elements, in the same method. Most of those were relaxed by a learned potential and then loosely by DFT, which in a few left the potential's cell as it was.", "In our tests the cohesive energies of 22 transition metals missed by 0.4 eV per atom on average, and a compound carries its elements' errors in proportion.", "The formation energy leaves out zero-point energy, which matters with so much hydrogen.", "The cohesive energy is relative to free atoms, and not to free molecules.", "An organic compound can lie far above the hull and still keep, since its bonds change only over high barriers.", "The groups are judged by their atoms' distances, and leave out bonds to metals.", "A label such as H1 counts that element's sites, in the structure's order.", "The formation energy is relative to N₂ molecules, H₂ molecules, fcc Pt, graphite and Cl₂ molecules.", "Our list of phases has no other structure of this formula, so none was compared.", "In a crystal of molecules, the gap in r²SCAN+rVV10 was typically 35 to 45% narrower than by G₀W₀ in our tests.", "With spin–orbit coupling a gap in r²SCAN+rVV10 is usually too narrow, so it needn't be nearer the real one than the gap without."], "values": {"formation_energy_eV_per_atom": -0.076, "energy_above_hull_meV_per_atom": 206, "cohesive_energy_eV_per_atom": 5.21, "band_gap_eV": 2.2, "gap_is_direct": true, "least_direct_gap_eV": 2.2, "density_g_per_cm3": 2.26, "volume_Å3_per_atom": 10.4, "magnetic_order": "none", "formation_energy_with_spin_orbit_eV_per_atom": -0.074, "band_gap_with_spin_orbit_eV": 2.01, "least_direct_gap_with_spin_orbit_eV": 2.01, "covalent_groups_of_non_metals_per_formula_unit": {"C9H7N": 2}, "dimensions_of_bonding": 0, "is_polar": false, "nearest_neighbours_Å": {"H–C": 1.08, "N–C": 1.33, "C–C": 1.37, "N–Pt": 2.02, "Pt–Cl": 2.31}, "neighbours": {"N": "2 C at 1.33 and 1.37 Å (119° apart) and 1 Pt at 2.02 Å", "H1, H2, H3, H4, H5, H6 and H7": "1 C at 1.08 Å", "Pt": "2 N at 2.02 Å (180° apart) and 2 Cl at 2.31 Å [PtN₂Cl₂ square]", "C1": "1 H at 1.08 Å, 1 N at 1.33 Å and 1 C at 1.40 Å (N–C–C 123°)", "C2, C3, C4, C5, C7 and C9": "1 H at 1.08 Å and 2 C at 1.37 to 1.41 Å (C–C–C 119 to 121°)", "C6": "1 N at 1.37 Å and 2 C at 1.41 and 1.43 Å", "C8": "3 C (2 at 1.41 and 1 at 1.43 Å)", "Cl": "1 Pt at 2.31 Å"}, "lowest_mixture_of_other_formulas": [{"formula": "C", "share_of_atoms": 0.446}, {"formula": "NH4Cl", "space_group": "P-43m", "share_of_atoms": 0.324, "formation_energy_eV_per_atom": -0.706, "structure_is_from": "the Materials Project"}, {"formula": "CH4", "space_group": "I-43m", "share_of_atoms": 0.203, "formation_energy_eV_per_atom": -0.258, "structure_is_from": "the Materials Project"}, {"formula": "Pt", "share_of_atoms": 0.027}], "energy_above_that_mixture_meV_per_atom": 206}, "structure": {"cell": {"a": 16.148, "b": 6.792, "c": 15.78, "beta": 117.25}, "sites": [["N", "8f", 0.109, 0.1837, 0.034], ["H", "8f", 0.0213, 0.389, 0.9414], ["H", "8f", 0.0512, 0.5056, 0.713], ["H", "8f", 0.0828, 0.1698, 0.7862], ["H", "8f", 0.1423, 0.3571, 0.4782], ["H", "8f", 0.16, 0.1552, 0.6244], ["H", "8f", 0.1786, 0.2565, 0.2578], ["H", "8f", 0.1923, 0.0649, 0.4003], ["Pt", "4a", 0, 0, 0], ["C", "8f", 0.0927, 0.3603, 0.9935], ["C", "8f", 0.1208, 0.462, 0.7647], ["C", "8f", 0.1377, 0.2783, 0.8053], ["C", "8f", 0.1618, 0.503, 0.0152], ["C", "8f", 0.1939, 0.401, 0.2906], ["C", "8f", 0.1978, 0.1351, 0.1003], ["C", "8f", 0.2169, 0.0517, 0.6437], ["C", "8f", 0.2285, 0.2257, 0.8742], ["C", "8f", 0.2486, 0.0399, 0.9187], ["Cl", "8f", 0.0099, 0.1081, 0.3663]], "relaxed_in": "r²SCAN+rVV10", "before_relaxation": {"source": "a measured one from the Crystallography Open Database", "space_group": "C2/c", "cell": {"a": 16.372, "b": 6.954, "c": 16.042, "beta": 118.68}, "sites": [["N", "8f", 0.1091, 0.1822, 0.0354], ["H", "8f", 0.0304, 0.3833, 0.9508], ["H", "8f", 0.0584, 0.497, 0.7179], ["H", "8f", 0.0875, 0.1982, 0.7858], ["H", "8f", 0.1455, 0.3867, 0.4859], ["H", "8f", 0.1691, 0.1393, 0.6275], ["H", "8f", 0.1799, 0.2816, 0.2618], ["H", "8f", 0.2014, 0.0426, 0.4002], ["Pt", "4a", 0, 0, 0], ["C", "8f", 0.0927, 0.3527, 0.9962], ["C", "8f", 0.1199, 0.4626, 0.7638], ["C", "8f", 0.1374, 0.2867, 0.8039], ["C", "8f", 0.1608, 0.4921, 0.017], ["C", "8f", 0.1927, 0.4057, 0.29], ["C", "8f", 0.1986, 0.1332, 0.1025], ["C", "8f", 0.2177, 0.0482, 0.6443], ["C", "8f", 0.229, 0.2304, 0.8727], ["C", "8f", 0.2494, 0.05, 0.9164], ["Cl", "8f", 0.0118, 0.1069, 0.3708]]}}, "measured": ["Measured at 200 K: a = 16.372 Å, b = 6.954 Å, c = 16.042 Å and β = 118.68° (Ha, Acta Crystallographica E, 2012; COD 2234740). The relaxed volume is 4.0% smaller. In the measured cell, the relaxed fractional coordinates put every atom but H within 0.09 Å of its measured place, and every H within 0.24 Å. A measured place of H is often rough, above all where it was found with X-rays, which hardly see H and put it too near the atom that it is bonded to."], "notes_on_the_results": {"notes": ["DFT reaches this structure both by itself and after a learned potential has taken the relaxation's first steps. No distortion of lower symmetry was looked for, except any that an order of spins or orbitals brings, so the crystal may be unstable against one.", "The strongest bonds, judged by their lengths, form separate PtC₁₈N₂H₁₄Cl₂ groups, and the shortest contact between those is H–H at 2.31 Å. Between atoms other than H it is C–C at 3.38 Å.", "No moments survive from a start with parallel spins.", "The band gap is direct, at the zone-boundary point k = (0.5, 0.5, 0). The valence bands are as high at a point near k = (1, 0.27, 0), to within 0.01 eV. The conduction bands are as low at the zone-boundary point k = (0.5, 0.5, −0.5), to within 0.01 eV. Here k is in the reciprocal axes of the conventional cell."]}, "run_times": {"relaxation_and_ground_state": ["The learned potential PET-MAD, first guess at the structure, which DFT may not use (74 atoms): 31 s on 4 vCPUs (AMD EPYC).", "r²SCAN+rVV10 single point, 3 runs (74 atoms, 15 k-points): from 8 s to 20 s (spin-polarised) on 16 vCPUs (Intel Xeon), summing to 48 s.", "r²SCAN+rVV10 relaxation, 4 runs (74 atoms): from 13 s (15 k-points, 2 steps) to 43 s (15 k-points, 11 steps) on 16 vCPUs, summing to 94 s.", "r²SCAN+rVV10 single point with band energies, 2 runs (74 atoms, 15 k-points): 25 s (bands at 34 k-points) and 76 s (bands at 53 k-points) on 16 vCPUs (Intel Xeon).", "r²SCAN+rVV10+SOC single point with band energies, 2 runs (74 atoms, 15 k-points): 46 s (with a search for the band edges over many further k-points) and 49 s (bands at 11 k-points) on 16 vCPUs (Intel Xeon).", "Together these used 92 vCPU-minutes."]}}